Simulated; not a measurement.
{"formula": "HfTi2C2", "space_group": "R-3m", "property": "surface energy and work function", "of": {"face": "(1 0 -1 1)", "termination": "Ti, with C at 1.03 Å and Hf at 2.11 Å beneath it as cut"}, "method": {"name": "r²SCAN on a slab", "program": "dft", "known_error": "In our r²SCAN tests, work functions were 0.2 eV too low on average and up to 0.7 (37 faces of 16 crystals), and five elements' mean surface energies within 21% of measurement; compounds' are untested."}, "notes": ["The surface stress is rough: in our test on one face of a metal, it went from 0.8 to 1.9 N/m with the mesh and the thickness.", "The cut isn't flat, but goes round some atoms.", "The slab is bare and stoichiometric. A learned potential (PET-OMat) chose its cut and starting positions, from which r²SCAN relaxed it. A reconstruction may have been missed, and no other thickness was tried.", "The values leave out spin–orbit coupling."], "values": {"surface_energy_J_per_m2": 3.21, "work_function_eV": 3.24, "tensile_surface_stress_averaged_over_directions_N_per_m": 1.7, "outer_atoms_move_out_from_slab_middle_A": {"Ti": -0.46}}, "structure": {"cell": {"a": 3.163, "c": 22.77}, "sites": [["Hf", "3a", 0, 0, 0], ["Ti", "6c", 0, 0, 0.2246], ["C", "6c", 0, 0, 0.3958]], "relaxed_in": "r²SCAN", "starting_structure": "a calculated one from the Alexandria database", "slab": {"atoms": 30, "thickness_A": 16.3, "surface_cell": {"a": 3.16, "b": 7.81, "gamma": 101.7}}}, "ground_state": {"method": "r²SCAN", "program": "dft", "energy_above_hull_meV_per_atom": 71, "magnetic_order": "none"}, "notes_on_the_results": {"notes": ["The cut breaks 37.2 Ti–Ti (3.16 to 3.21 Å), 16.5 Hf–Ti (3.08 Å), 8.3 Hf–C (2.31 Å), 8.3 Hf–Hf (3.16 Å) and 8.3 Ti–C (2.11 Å) bonds per nm², for the two new faces together.", "Another cut of this face gives 3.21 J/m²."]}, "run_times": {"this_property": ["The learned potential PET-OMat, first guess at the structure, which DFT may not use (5 atoms): 11 s on 4 vCPUs (AMD EPYC).", "The learned potential PET-OMat, screening and relaxations of candidate slabs, 3 runs (at most 112 atoms): from 32 s (1 face) to 1.7 min (14 faces) on 16 vCPUs, summing to 2.9 min.", "r²SCAN relaxation in a fixed cell (10 atoms, 144 k-points, cell with vacuum, 3 steps): 8 s on 4 vCPUs (AMD EPYC 9R45).", "r²SCAN single point, 2 runs: 12 s (10 atoms, 324 k-points, cell with vacuum) and 64 s (5 atoms, 2,916 k-points) on 4 vCPUs.", "r²SCAN relaxation in a fixed cell, 3 runs (cell with vacuum): from 28 s (30 atoms, 60 k-points, 6 steps) to 2.5 min (30 atoms, 60 k-points, 8 steps) on 16 vCPUs, summing to 4.2 min.", "r²SCAN single point, 4 runs: from 43 s (10 atoms, 1,512 k-points) to 3.5 min (60 atoms, 63 k-points, cell with vacuum) on 16 vCPUs (Intel Xeon), summing to 7.0 min.", "r²SCAN single point, 2 runs (5 atoms): 88 s (3,024 k-points) and 91 s (3,150 k-points) on 4 vCPUs (Intel Xeon).", "Together these used 4.1 vCPU-hours.", "These runs were for 4 cuts of its faces together."]}}